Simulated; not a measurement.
{"formula": "KBa2USe5", "space_group": "Immm", "property": "Bader charges", "method": {"name": "r²SCAN+rVV10, with Bader's analysis of the density", "program": "our DFT code", "known_error": "In our tests on over 100 crystals, our DFT code's and VASP's mean charges of an element differed by 0.01 e in the median, and by about 0.3 e at most, in perchlorates, where our DFT code's match a calculation with all the electrons."}, "notes": ["Sites are numbered by element in the order of the structure's list, and are given only where an element's atoms differ by 0.05 e or more.", "A Bader charge is not an oxidation state: in a salt it's usually smaller, and in an alloy it also counts how the atoms share the space.", "Our own script averages the atoms' charges, and gives any maximum of the density on a bond between two like atoms of a non-metal or metalloid to those atoms.", "The values leave out spin–orbit coupling.", "The remaining notes are on the crystal's structure and ground state.", "A partly filled 5f shell has several states in r²SCAN, and a calculation can end in one that is up to 0.1 eV per atom above the lowest, with another gap and another ranking of the magnetic orders.", "The ground state's moments on uranium are the spins alone, without the orbital moments that spin–orbit coupling brings. The real moments on uranium, and their order, may be quite different, or they may vanish.", "r²SCAN puts the filled 5f levels of uranium too high and the empty ones too low, so the real gap may be much wider than r²SCAN's.", "With spin–orbit coupling a gap in r²SCAN+rVV10 is usually too narrow, so it needn't be nearer the real one than the gap without.", "r²SCAN+rVV10 can choose the wrong magnetic order, or give one to a crystal that really has none."], "structure": {"cell": {"a": 5.326, "b": 7.774, "c": 15.433}, "sites": [["K", "2a", 0, 0, 0], ["Ba", "4j", 0.5, 0, 0.2903], ["U", "2c", 0.5, 0.5, 0], ["Se", "2d", 0.5, 0, 0.5], ["Se", "8l", 0, 0.2394, 0.3697]], "relaxed_in": "r²SCAN+rVV10", "starting_structure": "a calculated one from the Alexandria database"}, "values": {"mean_charges_e": {"K": 0.88, "Ba": 1.46, "U": 1.98, "Se": -1.16}, "charges_of_unlike_sites_e": {"Se1": -1.05, "Se2": -1.18}, "mean_basin_volumes_Å3": {"K": 26.5, "Ba": 29.4, "U": 19.0, "Se": 41.9}}, "ground_state": {"method": "r²SCAN+rVV10", "program": "our DFT code", "energy_above_hull_meV_per_atom": 61, "magnetic_order": "antiferromagnetic"}, "run_times": {"this_property": ["Our DFT code, r²SCAN+rVV10 single point with Bader charges (18 atoms, 64 k-points, spin-polarised): 1.7 min on 16 vCPUs (Intel Xeon)."]}}